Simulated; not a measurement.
{"formula": "SrYPd4", "space_group": "F-43m", "property": "Bader charges", "method": {"name": "r²SCAN, with Bader's analysis of the density", "program": "our DFT code", "known_error": "In our tests on over 100 crystals, our DFT code's and VASP's mean charges of an element differed by 0.01 e in the median, and by about 0.3 e at most, in perchlorates, where our DFT code's match a calculation with all the electrons."}, "notes": ["A Bader charge is not an oxidation state: in a salt it's usually smaller, and in an alloy it also counts how the atoms share the space.", "Our own script averages the atoms' charges, and gives any maximum of the density on a bond between two like atoms of a non-metal or metalloid to those atoms.", "Electrons between the atoms, as in an electride, count as an atom's unless the density has a maximum there."], "structure": {"cell": {"a": 7.751}, "sites": [["Sr", "4a", 0, 0, 0], ["Y", "4c", 0.25, 0.25, 0.25], ["Pd", "16e", 0.6246, 0.6246, 0.6246]], "relaxed_in": "r²SCAN", "starting_structure": "a calculated one from the Alexandria database"}, "values": {"mean_charges_e": {"Sr": 1.27, "Y": 1.69, "Pd": -0.74}, "mean_basin_volumes_Å3": {"Sr": 17.1, "Y": 16.4, "Pd": 20.7}}, "ground_state": {"method": "r²SCAN", "program": "our DFT code", "energy_above_hull_meV_per_atom": 98, "magnetic_order": "none"}, "run_times": {"this_property": ["Our DFT code, r²SCAN single point with Bader charges (6 atoms, 9×9×9 k-mesh): 11 s on 4 vCPUs (AMD EPYC)."]}}